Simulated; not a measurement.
{"formula": "Pt5ZnBi", "space_group": "P4/mmm", "property": "plasma frequency and Fermi velocity", "method": {"name": "r²SCAN", "program": "The DFT code and BoltzTraP2 26.3.1", "known_error": "In our tests on 28 metals, its plasma frequencies missed the measured ones by 13% in the median and were mostly too high, most of all in the magnets Fe and FeSn, at 1.7 and 2.6 times the measured."}, "notes": ["BoltzTraP2 interpolated the bands from 2601 irreducible k-points. The sums over the Fermi surface are at 300 K, without spin–orbit coupling. The plasma frequency is Drude's, unscreened. All electrons are taken to have one mean free path λ, which isn't calculated. Correlations that make electrons heavier are left out."], "structure": {"cell": {"a": 3.926, "c": 7.886}, "sites": [["Pt", "1a", 0, 0, 0], ["Pt", "4i", 0, 0.5, 0.2435], ["Zn", "1c", 0.5, 0.5, 0], ["Bi", "1b", 0, 0, 0.5]], "relaxed_in": "r²SCAN", "starting_structure": "a calculated one from the Alexandria database"}, "values": {"plasma_frequency_eV": 4.24, "rms_fermi_velocity_1e5_m_per_s": 4.94, "resistivity_times_mean_free_path_1e-16_ohm_m2": 16.0, "lowest_plasma_frequency_eV": 4.2, "highest_plasma_frequency_eV": 4.26, "resistivity_times_mean_free_path_along_best_axis_1e-16_ohm_m2": 14.7, "resistivity_times_mean_free_path_along_worst_axis_1e-16_ohm_m2": 19.5}, "ground_state": {"method": "r²SCAN", "program": "dft", "energy_above_hull_meV_per_atom": 53, "magnetic_order": "none"}, "notes_on_the_results": {"notes": ["The plasma frequency is 4.26 eV in the ab plane and 4.20 along c, with a root mean square of 4.24. On their own k-mesh, these sums have 0.49 states per eV and atom at the Fermi level.", "The resistivity times λ is 14.7 × 10⁻¹⁶ Ω m² in the ab plane and 19.5 along c, with a harmonic mean of 16.0."]}, "run_times": {"this_property": ["r²SCAN single point with band energies, 2 runs (7 atoms, 384 k-points): 27 s (bands at 72 k-points) and 30 s (bands at 168 k-points) on 4 vCPUs (AMD EPYC).", "r²SCAN single point with band energies, 8 runs (7 atoms, 384 k-points): from 8 s (bands at 405 k-points) to 14 s (bands at 1,301 k-points) on 16 vCPUs (AMD EPYC), summing to 90 s.", "BoltzTraP2, band interpolation and Boltzmann transport, 5 runs (7 atoms, 6 bands): from 10 s (72 irreducible k-points) to 97 s (2,601 irreducible k-points) on 4 vCPUs, summing to 2.5 min.", "Together these used 38 vCPU-minutes."]}}